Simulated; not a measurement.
{"formula": "PbCd2O4", "space_group": "Pbam", "property": "effective masses", "method": {"name": "r²SCAN without spin–orbit coupling or phonons, as the bare bands' conductivity masses, averaged over each edge's carriers at 300 K", "program": "The DFT code and BoltzTraP2 26.3.1"}, "notes": ["A carrier's mass is the harmonic mean over directions.", "The distance to the next band is the least at one k-point, among the states within 0.1 eV of the edge.", "Coordinates of k are in the reciprocal axes of the conventional cell.", "The remaining notes are on the crystal's structure and ground state.", "The gap of an oxide of Zn, Cd, In or tetravalent Sn in r²SCAN is often half the real one."], "caution": "Some of these results are doubtful; see the notes after them.", "structure": {"cell": {"a": 5.69, "b": 9.955, "c": 3.314}, "sites": [["Pb", "2a", 0, 0, 0], ["Cd", "4h", 0.0641, 0.3228, 0.5], ["O", "4g", 0.1395, 0.7988, 0], ["O", "4h", 0.2477, 0.038, 0.5]], "relaxed_in": "r²SCAN", "starting_structure": "a calculated one from the Materials Project"}, "values": {"electron_mass_mₑ": 0.15, "electron_masses_by_direction_mₑ": {"along b": 0.12, "along c": 0.15, "along a": 0.17}, "electron_density_of_states_mass_mₑ": 0.14, "effective_density_of_conduction_states_at_300_K_per_cm3": 1.3e+18, "conduction_bottom_at": "Γ", "distance_to_the_next_conduction_band_eV": 2.53, "hole_mass_mₑ": 2.4, "hole_masses_by_direction_mₑ": {"along a": 1.2, "along c": 3.0, "along b": 18}, "hole_density_of_states_mass_mₑ": 3.6, "effective_density_of_valence_states_at_300_K_per_cm3": 1.7e+20, "valence_top_at": "zone-boundary point k = (0, 0, 0.5)", "distance_to_the_next_valence_band_eV": 0.0}, "measured": ["Measured on Cd2PbO4 (amorphous): electron mass 0.3 m_e."], "ground_state": {"method": "r²SCAN", "program": "dft", "energy_above_hull_meV_per_atom": 0, "magnetic_order": "none"}, "notes_on_the_results": {"notes": ["The gap of these bands, 0.29 eV, is well under HSE06's with spin–orbit coupling, 1.17, so a light band's mass is probably too light."], "on_the_method": {"known_error": "These bands' gap is far from HSE06's, which our tests don't cover, and a light band's mass can then be off by a factor of two or more."}}, "run_times": {"this_property": ["r²SCAN single point with band energies (14 atoms, 112 k-points, bands at 60 k-points): 35 s on 4 vCPUs (Intel Xeon).", "r²SCAN single point with band energies, 5 runs (14 atoms, 112 k-points): from 6 s (bands at 221 k-points) to 21 s (bands at 320 k-points) on 16 vCPUs, summing to 61 s.", "BoltzTraP2, band interpolation and Boltzmann transport (14 atoms, 7 bands, 524 irreducible k-points): 19 s on 4 vCPUs (AMD EPYC).", "Together these used 20 vCPU-minutes."]}}